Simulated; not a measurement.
{"formula": "LiH", "space_group": "Fm-3m", "property": "point defect", "of": {"defect": "Cd on Li's site"}, "method": {"name": "DD-RSH-CAM supercell at one k-point, with the atoms held where r²SCAN left them after a search in PBEsol, and corrected for its size", "program": "VASP 6.6.1, with our DFT code for the band gap and the permittivities, and pydefect 0.10.1 for the correction", "known_error": "Seventeen donors' levels were 0.19 eV from measured ones on average, but the six deeper than 0.1 eV were 0.4 off and the worst 1.7."}, "notes": ["Charges from +1 to −1 were calculated, in a supercell of 96 atoms whose images lie 9.8 Å apart. There, at one mean-value k-point, away from Γ, VASP relaxed ten defect structures with PBEsol, and then, with r²SCAN, the best at each charge that the defect held. A relaxation stops, often at its first step in the second functional, once it is predicted to gain under 4 meV more in the first or 8 meV in the second, and that gain is counted. One that runs out of steps may have up to 50 meV left. The size correction (after Kumagai and Oba) uses a static permittivity of 13.4.", "Only the nearest neighbours are listed, so longer bonds may be left out.", "The remaining notes are on the crystal's structure and ground state.", "The gap in r²SCAN is typically 20 to 30% too narrow, by our tests."], "caution": "Some of these results are doubtful; see the notes after them.", "values": {"host_band_gap_eV": 5.09, "stable_charges": [1, -1], "further_charges_may_be_stable": true, "transition_levels": [{"charges": "+1/-1", "above_valence_band_eV": 4.55, "below_conduction_band_eV": 0.54}]}, "structure": {"cell": {"a": 4.005}, "sites": [["Li", "4a", 0, 0, 0], ["H", "4b", 0.5, 0.5, 0.5]], "relaxed_in": "r²SCAN", "starting_structure": "a measured one, of the deuterated compound, from the Crystallography Open Database"}, "ground_state": {"method": "r²SCAN", "program": "our DFT code", "energy_above_hull_meV_per_atom": 0, "magnetic_order": "none"}, "notes_on_the_results": {"notes": ["VASP then ran DD-RSH-CAM on three of the defect's structures and on the perfect cell, with the atoms held. Those are the states that were stable in r²SCAN or might become so, and the hybrid hasn't tested any other charge. The valence-band top is the perfect cell's highest level, moved by r²SCAN's step from its k-point to the true top, and the gap of 5.1 eV is DD-RSH-CAM's by our DFT code. DD-RSH-CAM's share of exact exchange falls from 100% at short range to 26% at long range, which is the inverse of the crystal's electronic permittivity, and is half way between at 0.4 Å.", "As the Fermi level rises through the gap, the defect's charge goes from +1 to −1. (+1/−1) lies 4.55 eV above the valence-band top and 0.54 eV below the conduction-band bottom. It takes more than one electron at once (negative U), and there the charge 0 lies 0.13 eV higher.", "Counting from the valence-band top, the study from r²SCAN's energies, in HSE06's gap of 4.0 eV, has (+1/0) at 3.27 eV. That puts (+1/0) 0.70 eV below HSE06's conduction-band bottom. That study's energy at a charge of 0 isn't plain r²SCAN's, whose self-interaction tends to spread a carrier. The trapped electron's energy is taken from its orbital, as calculated in the same structure without that carrier. Not all of that study's levels are settled.", "At a charge of +1, it has 6 H at 2.01 Å, where Li had 6 H at 2.00 Å. At a charge of −1, it has 6 H at 2.19 to 2.59 Å, where Li had 6 H at 2.00 Å, and one H atom has moved 0.7 Å away from the defect's site.", "With self-interaction taken out, the study in r²SCAN traps an electron 0.70 eV from the conduction-band bottom, at a charge of 0. Methods can differ by half an eV or more on such a carrier, even on one structure.", "No starting structure put a second electron into the first one's distortion, so a state with two may lie lower than any here, which would deepen its level or add one.", "The remaining notes are on the crystal's structure and ground state.", "Its volume ends 5% smaller than in the measured structure from which it began, which is beyond the usual error."]}, "run_times": {"this_property": ["Our DFT code, r²SCAN DFPT permittivity and Born charges with their ground state (2 atoms, 8×8×8 k-mesh, 12×12×12 k-mesh for the density and further k-points of its own for the field's response): 8 s on 4 vCPUs (AMD EPYC).", "Our DFT code, RPA@r²SCAN dielectric matrix at one q-point with its ground state (2 atoms, 3×3×3 k-mesh, 144 empty bands, 150 eV screening cutoff): 1 s on 4 vCPUs (AMD EPYC).", "Our DFT code, DD-RSH-CAM single point (2 atoms, 7×7×7 k-mesh): 3 s on 16 vCPUs (Intel Xeon).", "Our DFT code, DD-RSH-CAM's screened stand-in single point with band energies (2 atoms, 7×7×7 k-mesh, bands at 1 k-point): 4 s on 16 vCPUs (Intel Xeon).", "Our DFT code, r²SCAN single point (2 atoms, 8×8×8 k-mesh): 3 s on 4 vCPUs (Intel Xeon).", "Our DFT code, HSE06 single point with band energies (2 atoms, 7×7×7 k-mesh, bands at 1 k-point): 3 s on 16 vCPUs (Intel Xeon).", "Our DFT code, r²SCAN single point with band energies (2 atoms, 10×10×10 k-mesh, bands at 4 k-points): 3 s on 4 vCPUs (Intel Xeon).", "Our DFT code, r²SCAN DFPT Γ-point phonons, permittivity and Born charges with their ground state (2 atoms, 8×8×8 k-mesh, 12×12×12 k-mesh for the density and further k-points of its own for the field's response): 8 s on 4 vCPUs (Intel Xeon).", "pydefect, finite-size charge corrections, 14 runs: 2 to 3 s each on 4 vCPUs (Intel Xeon), summing to 29 s.", "Its runs, timed or not, include those on the perfect crystal, and the semilocal search for the defect's structures."]}}